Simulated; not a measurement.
{"formula": "LiPaO3", "space_group": "Pnma", "property": "refractive index and optical absorption", "method": {"name": "r²SCAN by independent particles, moved to HSE06's gap, without excitons, local fields, phonons or spin–orbit coupling", "program": "dft", "known_error": "In our tests on 54 crystals with direct gaps over 1.2 eV, it missed the refractive index measured below the gap by 3% on average, while Abbe numbers were about a quarter too high, and absorption near the edge was often only half the measured."}, "notes": ["If p, d or f levels of Pa form a band edge, spin–orbit coupling mixes them, which can brighten a weak or forbidden transition, though not one that parity forbids, and can shrink the spread between polarisations. r²SCAN misplaces the f levels of Pa, so the transitions from or to them are unreliable.", "The onsets share the error of HSE06's gap. In our three tests on gaps that end in an empty f level, HSE06 without spin–orbit coupling lay 0 to 1.1 eV above the measured optical gap.", "The remaining notes are on the crystal's structure and ground state.", "Few compounds of Pa have been made, so a missing competing phase is likelier than usual.", "Where empty 5f levels set the gap, that in r²SCAN can be far narrower than a hybrid functional's, and we haven't tested it against measurement.", "With spin–orbit coupling a gap in r²SCAN is usually too narrow, so it needn't be nearer the real one than the gap without."], "caution": "Some of these results are doubtful; see the notes after them.", "values": {"refractive_index_at_long_wavelengths": 2.22, "electronic_permittivity": 4.94, "refractive_index_at_589_nm": 2.29, "refractive_index_at_589_nm_by_polarisation": {"along a": 2.37, "along b": 2.26, "along c": 2.26}, "birefringence_at_long_wavelengths": 0.106, "birefringence_at_589_nm": 0.109, "abbe_number": 24, "onset_of_direct_absorption_at_1_per_μm_eV": 4.48, "onset_above_band_gap_eV": 0.08, "onset_of_direct_absorption_at_10_per_μm_eV": 4.58, "direct_absorption_at_589_nm_per_μm": 0, "efficiency_of_an_ideal_solar_cell_0.5_μm_thick_by_direct_absorption_percent": 0.0}, "structure": {"cell": {"a": 5.745, "b": 7.362, "c": 5.175}, "sites": [["Li", "4a", 0, 0, 0], ["Pa", "4c", 0.0958, 0.25, 0.4734], ["O", "4c", 0.4395, 0.25, 0.6428], ["O", "8d", 0.1688, 0.5686, 0.6768]], "relaxed_in": "r²SCAN", "starting_structure": "a calculated one from the Alexandria database"}, "ground_state": {"method": "r²SCAN", "program": "dft", "energy_above_hull_meV_per_atom": 55, "magnetic_order": "none"}, "notes_on_the_results": {"notes": ["Every transition is moved up by 1.21 eV, which makes the least direct gap 4.40 eV, as in HSE06. That is also its band gap.", "The transition across r²SCAN's least direct gap, at Γ, is forbidden or nearly so: its Kane energy 2|p|²/m is under 0.01 eV. The first transition at that point whose mean Kane energy is 1 eV or more lies 1.33 eV higher.", "Some polarisation reaches 1 per μm at 4.47 eV, and at 4.56 eV all of them do, a spread of 0.09 eV. By axis, it is first reached at 4.56 eV along a, 4.47 eV along b and 4.47 eV along c.", "Up to 11 eV, the mean ε₂, smoothed by 0.1 eV, has a peak of 7.3 at 5.9 eV.", "Spin–orbit coupling, which is left out, narrows the least direct gap by 0.19 eV, and may move the onsets by as much.", "The remaining notes are on the crystal's structure and ground state.", "The crystal lies 55 meV per atom above another structure of this formula, one from our own calculations in space group Cmcm."]}, "run_times": {"this_property": ["HSE06 single point with band energies (20 atoms, 36 k-points, bands at 9 k-points): 2.1 min on 16 vCPUs (Intel Xeon).", "r²SCAN single point with independent-particle optics (20 atoms, 72 k-points, 168 bands, k·p interpolation between the k-points): 58 s on 4 vCPUs (AMD EPYC).", "r²SCAN single point with independent-particle optics (20 atoms, 72 k-points, 1 k-point for the optics, 78 empty bands): 33 s on 4 vCPUs (Intel Xeon).", "Together these used 39 vCPU-minutes."]}}